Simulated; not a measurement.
{"formula": "Ca3Au2Ga4", "space_group": "C2/m", "property": "orbital make-up of the electronic states", "method": {"name": "r²SCAN, with Löwdin's projections of the states", "program": "our DFT code", "known_error": "In our tests on 61 crystals, our DFT code and VASP agreed within 0.05 eV on a centre and 1 point on a share nine times in ten, but another choice of orbitals often changes a share by 10 to 60% of itself, and typically moves a centre by 0.1 eV, or by 0.3 for an early metal's d and 0.7 for a metal's p."}, "notes": ["Our DFT code projects the states on free atoms' orbitals, made orthogonal by Löwdin's method, and our own script averages over energy, so counts and shares are approximate.", "A shell's centre is the mean energy of the middle 80% of its filled states, over all its element's atoms, and its marks are the means around their 10% and 90% points. Its count includes its share of the bonds, so a formally empty shell has one too.", "Energies are from the Fermi level, and states are counted down to −12 eV, or −17 for Ga 4s and Ga 4p. A shell may have gaps between its marks, so its centre is a mean and needn't be a level. Weight in a distant band can pull a mark far out, and the centre too.", "Densities of states are of both spins, and are converged to about 5%, except beside narrow peaks and in dips. Those at the Fermi level are averaged over about 0.1 eV, so beside a steep edge they take in its tail.", "The rest of the states lies in shells that aren't named, such as most elements' outer s, or in no orbital, as between the atoms. Most metals' empty p shells aren't projected on, so their neighbours' counts and shares take in part of that weight.", "The empty d shell of Ca is projected on for the shares, and not for the counts.", "The d shell of Ca is wide enough to take in part of the neighbours' states, so its weight at the Fermi level can be too high.", "These states are calculated without spin–orbit coupling, which would split Au 5d."], "values": {"filled_shells": {"Au 5d": {"electrons_per_atom": 9.7, "centre_eV": -4.8, "lower_mark_eV": -5.5, "upper_mark_eV": -4.1}, "Ga 4s": {"electrons_per_atom": 1.3, "centre_eV": -6.24, "lower_mark_eV": -8.5, "upper_mark_eV": -2.1}, "Ga 4p": {"electrons_per_atom": 2.7, "centre_eV": -2.35, "lower_mark_eV": -6.2, "upper_mark_eV": -0.4}}, "states_at_the_fermi_level_per_eV_per_atom": 0.4, "mean_states_per_eV_per_atom_in_ranges_from_the_fermi_level": {"−1.5 to 0 eV": 0.49, "−0.3 to 0 eV": 0.45, "0 to 0.3 eV": 0.32, "0 to 1.5 eV": 0.3}, "shares_at_the_fermi_level_percent": {"Ga 4p": 57, "Ca 3d": 28, "Au 5d": 5, "Ga 4s": 3, "the rest": 8}, "states_at_the_fermi_level_per_eV_per_atom_of_its_element": {"Ca 3d": 0.33, "Au 5d": 0.082, "Ga 4s": 0.027, "Ga 4p": 0.51}}, "structure": {"cell": {"a": 10.825, "b": 4.45, "c": 8.651, "beta": 111.84}, "sites": [["Ca", "2a", 0, 0, 0], ["Ca", "4i", 0.3191, 0, 0.3517], ["Au", "4i", 0.4021, 0, 0.7328], ["Ga", "4i", 0.0169, 0, 0.3593], ["Ga", "4i", 0.2549, 0, 0.9202]], "relaxed_in": "r²SCAN", "starting_structure": "a calculated one from the Alexandria database"}, "ground_state": {"method": "r²SCAN", "program": "our DFT code", "energy_above_hull_meV_per_atom": 14, "magnetic_order": "none"}, "notes_on_the_results": {"notes": ["Within 1.5 eV of the Fermi level the density of states, per eV and atom and averaged over about 0.1 eV, is highest (0.58) at −0.70 eV. It stays above half of that from −1.98 to +0.23 eV, which reaches beyond those 1.5 eV. Within 1.5 eV of the Fermi level it is lowest (0.26) at +0.35 eV."]}, "run_times": {"this_property": ["Our DFT code, r²SCAN single point with density of states, 2 runs (9 atoms, 9×9×9 k-mesh, 17×17×17 k-mesh for the density of states): 86 to 91 s each on 16 vCPUs (AMD EPYC).", "Of these, the runs added for the analysis of the shells (methods run: r²SCAN) used 24 vCPU-minutes.", "Of these, the runs added for the analysis of the Fermi level (methods run: r²SCAN) used 23 vCPU-minutes.", "A calculation may also rest on runs that weren't added for it."]}}